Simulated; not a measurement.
{"formula": "CoTi2Se4", "space_group": "C2/m", "property": "orbital make-up of the electronic states", "method": {"name": "r²SCAN, with Löwdin's projections of the states", "program": "our DFT code", "known_error": "In our tests on 61 crystals, our DFT code and VASP agreed within 0.05 eV on a centre and 1 point on a share nine times in ten, but another choice of orbitals often changes a share by 10 to 60% of itself, and typically moves a centre by 0.1 eV, or by 0.3 for an early metal's d and 0.7 for a metal's p."}, "notes": ["Our DFT code projects the states on free atoms' orbitals, made orthogonal by Löwdin's method, and our own script averages over energy, so counts and shares are approximate.", "A shell's centre is the mean energy of the middle 80% of its filled states, over all its element's atoms, and its marks are the means around their 10% and 90% points. Its count includes its share of the bonds, so a formally empty shell has one too.", "Energies are from the Fermi level, and states are counted down to −12 eV, or −17 for Ti 3d and Se 4p. A shell may have gaps between its marks, so its centre is a mean and needn't be a level. Weight in a distant band can pull a mark far out, and the centre too.", "Densities of states are of both spins, and are converged to about 5%, except beside narrow peaks and in dips. Those at the Fermi level are averaged over about 0.1 eV, so beside a steep edge they take in its tail.", "The rest of the states lies in shells that aren't named, such as most elements' outer s, or in no orbital, as between the atoms. Most metals' empty p shells aren't projected on, so their neighbours' counts and shares take in part of that weight.", "These states are calculated without spin–orbit coupling, which would split Se 4p.", "The remaining notes are on the crystal's structure and ground state.", "Without a U, r²SCAN can turn an insulating sulfide or selenide with moments into a metal, as r²SCAN did GaV₄S₈ in our tests, though most such metals had no gap in HSE06 either.", "r²SCAN can give a metal moments that are too large, or that the real one lacks, and can choose the wrong order.", "r²SCAN puts the magnetic metals Cr, Fe and Co too low in energy beside many of their compounds, so this crystal's energy above the hull may be too high."], "values": {"filled_shells": {"Co 3d": {"electrons_per_atom": 7.7, "centre_eV": -2.11, "lower_mark_eV": -4.5, "upper_mark_eV": -0.8}, "Ti 3d": {"electrons_per_atom": 2.8, "centre_eV": -2.97, "lower_mark_eV": -7.3, "upper_mark_eV": -0.4}, "Se 4p": {"electrons_per_atom": 4.6, "centre_eV": -4.01, "lower_mark_eV": -6.0, "upper_mark_eV": -1.9}}, "states_at_the_fermi_level_per_eV_per_atom": 0.46, "mean_states_per_eV_per_atom_in_ranges_from_the_fermi_level": {"−1.5 to 0 eV": 0.54, "−0.3 to 0 eV": 0.36, "0 to 0.3 eV": 0.69, "0 to 1.5 eV": 1.03}, "shares_at_the_fermi_level_percent": {"Ti 3d": 72, "Se 4p": 14, "Co 3d": 10, "the rest": 5}, "states_at_the_fermi_level_per_eV_per_atom_of_its_element": {"Co 3d": 0.32, "Ti 3d": 1.15, "Se 4p": 0.11}}, "structure": {"cell": {"a": 13.381, "b": 3.599, "c": 6.224, "beta": 117.61}, "sites": [["Co", "2a", 0, 0, 0], ["Ti", "4i", 0.2494, 0, 0.2649], ["Se", "4i", 0.1181, 0, 0.4538], ["Se", "4i", 0.3757, 0, 0.0429]], "relaxed_in": "r²SCAN", "starting_structure": "a calculated one from the Materials Project"}, "ground_state": {"method": "r²SCAN", "program": "our DFT code", "energy_above_hull_meV_per_atom": 25, "magnetic_order": "antiferromagnetic"}, "notes_on_the_results": {"notes": ["Within 1.5 eV of the Fermi level the density of states, per eV and atom and averaged over about 0.1 eV, is highest (1.46) at +1.35 eV. Within 1.5 eV of the Fermi level it is lowest (0.10) at −0.50 eV."]}, "run_times": {"this_property": ["Our DFT code, r²SCAN single point with density of states (14 atoms, 294 k-points, 1,584-point k-mesh for the density of states, spin-polarised): 4.4 min on 16 vCPUs (AMD EPYC)."]}}